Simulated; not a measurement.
{"reaction": "AlCl3(NH2Me) → AlCl3 + MeNH2", "what": "Loss of NH2Me from trichloro(methylamine)aluminium as a neutral molecule, in the gas", "ligands": {"NH2Me": "methylamine"}, "about": "Each species is calculated as one uncharged molecule in vacuum, in its lowest form found, whatever its form in a real solid, liquid or vapour. Molecules are chosen to fill series, and some have never been made.", "series": ["Loss of NH2Me from MCl3(NH2Me) as a neutral molecule, in the gas", "Loss of L from AlCl3L as a neutral molecule, in the gas", "Loss of NH2Me from Al(NH2Me)Z3 as a neutral molecule, in the gas"], "method": {"program": "The DFT code, in Gaussian basis sets, with all electrons and scalar relativity (X2C).", "structures": "Shapes, conformers and spins were searched with the learned potential OrbMol-v2. The lowest few of each spin were then relaxed in PBE0-D3(BJ), which also gave the harmonic vibrations. That used x2c-TZVPPall on C and H, and the energies' basis on other atoms.", "energies": "Single points on those structures, each with a search for lower electronic states, in x2c-TZVPPall (quadruple zeta from K on) with added diffuse functions, and with no counterpoise correction. Open shells are unrestricted, and so is a singlet where that lowers it. Each species has the spin that is lowest in ωB97M-V, which is the main method. ωB97M(2) is a double hybrid.", "CCSD(T)": "On restricted Hartree–Fock orbitals, in x2c-TZVPPall, plus MP2's change on going to x2c-QZVPPall with added diffuse functions. Hf to Hg instead have cc-pwCVTZ-PP and cc-pwCVQZ-PP, with core potentials. The valence is correlated, with any shells just under it, and the rest is frozen. It isn't extrapolated to a complete basis.", "thermal_terms": "An ideal gas at 1 bar, of rigid rotors with PBE0-D3(BJ)'s unscaled harmonic vibrations. The entropy of modes under about 100 cm⁻¹ is damped by Grimme's formula. Only one conformer counts, so entropies and free energies of floppy molecules are rough. All the methods share these terms, and the spin–orbit shift.", "charges_and_bond_orders": "Intrinsic charges and spin populations come from the DFT code's own form of intrinsic atomic orbitals, and bond orders are Wiberg–Mayer indices in similar orbitals.", "spin_orbit_coupling": "Only degenerate radicals' first-order lowering is counted, from their PBE0 orbitals, or for a free atom from the DFT code's built-in PBE atom."}, "check_against_measurements": "On 25 measured binding enthalpies of neutral ligands (mostly CO on transition metals, and amines and ethers on group 13), ωB97M-V is off by a mean of 13 kJ/mol (12%), and misses the marks that were set beforehand. Its changes between like molecules are 52% off, and 23 of the 27 clear ones have the right sign. The other methods' mean errors are PBE0-D3(BJ) 14% (a miss), r²SCAN-D4 17% (a miss), ωB97M(2) 27% (a miss), CCSD(T) 9.9% on 18. CCSD(T)'s leaves out 2 cases with a free Cu atom or opposed spins, withheld by a rule made after this check showed that such values can be far off.", "check_of_the_search": "Of 139 random reactions that were searched again, with 2.5 times the effort and other random starts, 0 of 263 species and 2 of 32 saddles came out over 4 kJ/mol lower. The largest fall in a barrier was 41 kJ/mol (13%). The reaction enthalpies moved by a mean of 0.1 kJ/mol (0.04%). That leaves out 1 whose repeat hadn't ended.", "products_less_reactants": {"enthalpy_at_298_K_kJ_per_mol": {"ωB97M-V": 173.1, "PBE0-D3(BJ)": 175.0, "r²SCAN-D4": 174.4, "ωB97M(2)": 174.3, "CCSD(T)": 173.0}, "agreement": "The 5 values agree on its sign. They span 2 kJ/mol, or 1% of ωB97M-V's.", "its_parts_kJ_per_mol": {"ωB97M-V electronic energy": 183.1, "spin–orbit shift": 0.0, "PBE0-D3(BJ) zero-point energy": -11.3, "heating to 298 K": 1.4}, "PBE0-D3(BJ)_entropy_at_298_K_J_per_mol_K": 155, "ωB97M-V_Gibbs_energy_at_1_bar_kJ_per_mol": {"298 K": 127, "500 K": 94, "700 K": 62}, "D3(BJ)_dispersion's_part_of_PBE0's_value_kJ_per_mol": 13.9}, "the_broken_bond_in_PBE0-D3(BJ)": {"ligand": "NH2Me", "distances_Å": {"Al–N": 1.986}, "bond_order": 0.41, "relaxed_force_constant_N_per_m": 154, "ligand's_intrinsic_charge_e": 0.27, "ligand's_Bader_charge_e": 0.04, "electronic_energy_to_part_the_unrelaxed_fragments_kJ_per_mol": 218, "their_relaxation_afterwards_kJ_per_mol": {"the rest": -31, "the ligand": -2}}, "ceilings_on_the_rate": {"method": "A rough ceiling, as no path was searched: the equilibrium constant, times the rate at which the two products would rejoin if every collision of hard spheres 5 Å across did so, and at most kT/h. A barrier to rejoining, a change of spin or the need to line up makes the real rate lower, perhaps by powers of ten. It's the forward rate alone, in the high-pressure limit, so a small molecule at a reactor's pressure can be far slower, and a surface far faster. The rates aren't checked against measurements, and an error of 10 kJ/mol changes one 8-fold at 300 °C. The methods share their entropies, whose error can be tenfold too, and isn't in the spread.", "200 °C": {"log10_of_the_rate_per_s": {"ωB97M-V": -1.0, "PBE0-D3(BJ)": -1.2, "r²SCAN-D4": -1.2, "ωB97M(2)": -1.1, "CCSD(T)": -1.0}, "spread_across_methods_in_powers_of_ten": 0.2, "in_ωB97M-V": {"set_by": "the products' parting", "ΔH_kJ_per_mol": 171, "log10_of_the_prefactor_of_exp(−ΔH/RT)_per_s": 17.9}}, "300 °C": {"log10_of_the_rate_per_s": {"ωB97M-V": 2.3, "PBE0-D3(BJ)": 2.1, "r²SCAN-D4": 2.2, "ωB97M(2)": 2.2, "CCSD(T)": 2.3}, "spread_across_methods_in_powers_of_ten": 0.2, "in_ωB97M-V": {"set_by": "the products' parting", "ΔH_kJ_per_mol": 170, "log10_of_the_prefactor_of_exp(−ΔH/RT)_per_s": 17.8}}, "400 °C": {"log10_of_the_rate_per_s": {"ωB97M-V": 4.6, "PBE0-D3(BJ)": 4.5, "r²SCAN-D4": 4.5, "ωB97M(2)": 4.5, "CCSD(T)": 4.6}, "spread_across_methods_in_powers_of_ten": 0.2, "in_ωB97M-V": {"set_by": "the products' parting", "ΔH_kJ_per_mol": 169, "log10_of_the_prefactor_of_exp(−ΔH/RT)_per_s": 17.7}}}, "species": [{"species": "AlCl3(NH2Me)", "name": "trichloro(methylamine)aluminium", "formula": "CH5AlCl3N", "spin": "singlet", "starts_relaxed": {"by the learned potential": 32, "by DFT, until clearly higher": 1}, "in_PBE0-D3(BJ)": {"bonds_to_the_centre": [{"ligand": "Cl", "count": 3, "distances_Å": {"Al–Cl": 2.114}, "bond_order": 0.85, "relaxed_force_constant_N_per_m": 232, "ligand's_intrinsic_charge_e": -0.42}, {"ligand": "NH2Me", "count": 1, "distances_Å": {"Al–N": 1.986}, "bond_order": 0.41, "relaxed_force_constant_N_per_m": 154, "ligand's_intrinsic_charge_e": 0.27}], "angles_degrees": {"Cl–Al–Cl": [116], "Cl–Al–N": [100, 102]}, "centre's_charge_e": {"intrinsic": 0.98, "Bader": 2.44}, "dipole_moment_D": 6.37, "highest_filled_level_eV": -8.5, "orbital_gap_eV": 7.57, "zero_point_energy_kJ_per_mol": 192.7, "entropy_at_298_K_J_per_mol_K": 399, "strongest_harmonic_infrared_bands_[cm⁻¹,km/mol]": [[540, 90], [566, 153], [678, 104], [1066, 116], [1271, 59]], "atoms_Å": "Al 0.000 0.000 0.000; Cl 0.184 -1.222 -1.715; Cl 0.926 -0.720 1.758; Cl 0.114 2.084 -0.329; C -2.434 0.488 1.582; N -1.926 -0.256 0.411; H -3.494 0.293 1.746; H -1.864 0.186 2.459; H -2.276 1.551 1.413; H -2.074 -1.254 0.538; H -2.450 -0.001 -0.422"}}, {"species": "AlCl3", "name": "aluminium trichloride", "formula": "AlCl3", "spin": "singlet", "starts_relaxed": {"by the learned potential": 16, "by DFT, until clearly higher": 3}, "in_PBE0-D3(BJ)": {"bonds_to_the_centre": [{"ligand": "Cl", "count": 3, "distances_Å": {"Al–Cl": 2.068}, "bond_order": 0.96, "relaxed_force_constant_N_per_m": 283, "ligand's_intrinsic_charge_e": -0.35}], "angles_degrees": {"Cl–Al–Cl": [120]}, "centre's_charge_e": {"intrinsic": 1.05, "Bader": 2.4}, "dipole_moment_D": 0.0, "highest_filled_level_eV": -9.4, "orbital_gap_eV": 7.9, "zero_point_energy_kJ_per_mol": 12.7, "entropy_at_298_K_J_per_mol_K": 313, "strongest_harmonic_infrared_bands_[cm⁻¹,km/mol]": [[143, 14], [202, 31], [624, 345]], "atoms_Å": "Al 0.000 0.000 0.000; Cl 0.428 1.221 -1.613; Cl 1.444 -0.356 1.436; Cl -1.870 -0.864 0.178"}}, {"species": "MeNH2", "name": "methylamine", "formula": "CH5N", "smiles": "CN", "spin": "singlet"}], "run_times": ["search over shapes, conformers and spins, with the learned potential OrbMol-v2, 3 runs (4 to 11 atoms): 12 to 42 s each on 4 vCPUs (AMD EPYC, Intel Xeon).", "PBE0-D3(BJ) relaxations and vibrations, in the DFT code, 3 runs (4 to 11 atoms): 18 to 129 s each on 4 vCPUs (AMD EPYC).", "single points in four functionals, with PBE0's charges and bond orders, in the DFT code, 3 runs (4 to 11 atoms): 11 to 94 s each on 4 vCPUs (AMD EPYC).", "CCSD(T) in a triple-zeta basis, and MP2 in a quadruple-zeta one, in the DFT code (11 atoms): 42 s on 16 vCPUs (AMD EPYC).", "CCSD(T) in a triple-zeta basis, and MP2 in a quadruple-zeta one, in the DFT code (4 atoms): 6 s on 8 vCPUs (AMD EPYC).", "CCSD(T) in a triple-zeta basis, and MP2 in a quadruple-zeta one, in the DFT code (7 atoms): 5 s on 4 vCPUs (AMD EPYC).", "PBE0-D3(BJ) single points of the two unrelaxed fragments, in the DFT code (4 atoms): 5 s on 4 vCPUs (AMD EPYC)."]}